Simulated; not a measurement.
{"film": "amorphous In–Ga–Zn oxide (In:Ga:Zn = 2:1:1)", "defect": "one H in an oxygen vacancy", "method": "Plane-wave PAW DFT in VASP 6.6.1, with the potentials In_d, Ga_d_GW, Zn, O and H, at 450 eV, in a periodic amorphous cell of about 72 metal atoms, made self-consistent at the one k-point (¼, ¼, ¼). Each run begins with a rough one in PBEsol, which in a charged cell gives a BRMIX warning, as it starts from neutral atoms. Every run is a single point at a structure that r²SCAN relaxed in our DFT code, in a cell that a learned potential had quenched. A defect's structure is a minimum from a search about one site. It needn't be the lowest there, nor its charge the stable one. The cell has one defect for about 100 O, and a uniform background cancels any charge. Its O are matched to the perfect film's by the least movement, which also names any vacant site, and a distance from the defect is from the nearest of that site and its H. r²SCAN and LAK are meta-GGAs, and HSE06 is a screened hybrid. A quadrupole coupling, as NMR sees it, is C_Q = eQV_zz/h, where V_zz is the largest principal value in size of the electric field gradient at the nucleus, with the atoms at rest and no spin. η is that tensor's asymmetry, from 0 to 1, and near 1 the sign of C_Q means little. Q is 2.85783 for ²H, −25.58 for ¹⁷O, 772 for ¹¹⁵In, 107 for ⁷¹Ga and 122 for ⁶⁷Zn, in mb (Pyykkö, Mol. Phys. 116, 1328, 2018), the last good to 8%. The cores are frozen, so their polarisation is left out. The atoms described are any H, any hydroxyl's O, the nearest metal to any H on metal and, where electrons are trapped, the nearby metal or pair of metals whose spheres gain most s electrons in r²SCAN. Beside an H, those must also match the metals that hold the electrons in our DFT code. If that leaves no O or no metal, the most changed one is added, which is that within 4 Å whose 1s level the defect moves most, up or down. In, Ga and Zn count as bonded to O within 2.65, 2.35 and 2.5 Å, and to H within 2.45, 2.2 and 2.25, and H to O within 1.3.", "film's_making": "The film is modelled by 8 cubic, periodic and stoichiometric cells of 171 atoms, with no surface and no hydrogen of their own. A learned potential cooled each from a melt, at 10 K/ps from 1,900 to 700 K, at no pressure. r²SCAN relaxed the cells to zero pressure, though a cube keeps a shear stress of about 1 GPa, and aged them: it put a vacancy (neutral, and +2) or a proton at each O, or a hydride beside each metal atom, relaxed, undid that and relaxed again, and kept any form that was over 0.04 eV lower with no O–O or metal–metal bond. A wider search can still find lower ones. A sputtered or ALD film isn't made so, and its structure may differ.", "known_errors": "Against PySCF's r²SCAN with all electrons in 11 small molecules, the gradients at In, Ga and Zn were on average 10 to 12% too small with the usual potentials, and 2 to 4% with semicore ones, which free the next s and p shells. With either they were about 4% too small at O, and 3% too large at H. In four cells of amorphous InGaZnO₄, semicore potentials raised In's by 10%, Ga's by 9% and Zn's by 4%. No value here is corrected for that. In five defects' cells with the usual potentials, a cutoff of 600 eV or four k-points moved an element's in r²SCAN by under 1% on average. No larger cell was tried, and no second code has repeated a film.", "lab_check": "Against seven measured couplings of Zn, Ga and O in crystalline oxides and hydroxides, r²SCAN's median miss was 20%, which misses our bar of 15%, LAK's 20% and HSE06's 18%. r²SCAN's were 20 to 26% too small at three Ga, 43% at the one Zn, and up to 17% too large at three O. With semicore potentials, which we tried afterwards, its median miss was 18%. We found none at In or H, or in a film.", "series": "Quadrupole couplings: single H atoms in oxygen vacancies in amorphous In–Ga–Zn oxide (In:Ga:Zn = 2:1:1)", "cell": {"name": "cell 3, site 115", "atoms_with_no_defect": "In36 Ga18 Zn18 O99", "side_Å": 13.0, "film's_density_g/cm³": 6.1}, "charge": "−1", "hydrogen_is": "H on metal", "metals_about_the_vacant_site_in_the_perfect_film": "In3Zn", "atoms_within_4_Å_of_the_defect_or_described_below,_by_their_numbers_in_this_cell,_xyz_in_Å": "the vacant site: 0.17 -0.82 -0.42; H 170: 0.00 0.00 0.00; In 29: 1.09 1.29 0.55; Zn 58: -1.87 0.11 0.17; In 13: -0.13 -2.67 0.31; In 3: 0.76 -1.75 -2.16; O 164: -1.55 1.77 -0.90; O 153: -1.71 -1.47 1.37; O 131: 0.51 0.67 2.60; O 103: 2.71 -1.71 -1.26; O 156: -0.14 -0.31 -3.29; O 154: 1.32 2.10 -1.59; Zn 54: -0.54 -0.98 2.84; O 89: 1.04 -2.23 2.15; O 92: 2.93 0.35 1.09; In 20: -0.38 1.68 -2.77; O 87: -3.27 -0.37 -1.18; Zn 65: 2.33 -0.73 2.64; O 81: -3.19 1.48 1.15; O 150: -0.64 -3.14 -3.31; O 111: 0.98 -4.42 0.43; O 165: 2.10 3.05 0.90; O 100: -1.90 -4.09 0.16; In 22: -2.02 3.33 0.47; In 0: 4.14 -0.89 -0.05", "about_this_form": ["In r²SCAN this form's highest filled level lies over the conduction edge or within 0.3 eV of it, so in a larger cell the band may take its electrons.", "Its H is bonded as at charge +1, and metals nearby trap the two further electrons. Except in Ga-rich films with no In, such forms nearly always lie over their site's form at +1 in HSE06, even with the Fermi level at the conduction edge.", "The film doesn't go back once this defect is undone, so its changes include a lasting rearrangement."], "nuclei": [{"nucleus": "²H of atom 170", "is": "an H on metal", "neighbours_(and_how_many_O_each_metal_has)": "In at 1.78 Å (4 O), Zn at 1.88 Å (4 O); nearest O at 2.52 and 2.63 Å", "C_Q_MHz": {"r²SCAN": 0.053, "LAK": 0.055, "HSE06": 0.055}, "η": {"r²SCAN": 0.27, "LAK": 0.26, "HSE06": 0.29}}, {"nucleus": "¹⁷O of atom 87", "is": "the most changed O within 4 Å", "neighbours_(and_how_many_O_each_metal_has)": "Ga at 1.83 Å (4 O), Zn at 2.01 Å (4 O), In at 2.16 Å (6 O), In at 2.51 Å (6 O)", "from_the_defect_Å": 3.5, "in_the_perfect_film": "Ga at 1.87 Å (4 O), Zn at 1.92 Å (4 O), In at 2.11 Å (5 O), In at 2.54 Å (6 O)", "moved_from_there_Å": 0.04, "in_the_perfect_film_in_r²SCAN": {"C_Q_MHz": 3.41, "η": 0.71}, "C_Q_MHz": {"r²SCAN": -3.76, "LAK": -3.58, "HSE06": -3.85}, "η": {"r²SCAN": 0.88, "LAK": 0.87, "HSE06": 0.9}}, {"nucleus": "¹¹⁵In of atom 29", "is": "the nearest metal to an H on metal", "neighbours": "O at 2.06, 2.14, 2.21 and 2.30 Å; H at 1.78 Å; nearest metal In at 3.14 Å", "from_the_defect_Å": 1.78, "in_the_perfect_film": "O at 2.14, 2.20, 2.21, 2.24, 2.25 and 2.26 Å; nearest metal Zn at 3.01 Å", "moved_from_there_Å": 0.33, "in_the_perfect_film_in_r²SCAN": {"C_Q_MHz": 166, "η": 0.67}, "C_Q_MHz": {"r²SCAN": -416, "LAK": -413, "HSE06": -439}, "η": {"r²SCAN": 0.6, "LAK": 0.59, "HSE06": 0.6}}, {"nucleus": "¹¹⁵In of atom 3", "is": "a metal with a share of the trapped electrons", "neighbours": "O at 2.04, 2.15, 2.28 and 2.29 Å; nearest metal In at 2.78 Å", "from_the_defect_Å": 2.05, "in_the_perfect_film": "O at 2.07, 2.09, 2.18, 2.25, 2.25 and 2.32 Å; nearest metal In at 3.18 Å", "moved_from_there_Å": 0.18, "s_electrons_gained_in_r²SCAN": 0.13, "in_the_perfect_film_in_r²SCAN": {"C_Q_MHz": -212, "η": 0.21}, "C_Q_MHz": {"r²SCAN": -298, "LAK": -304, "HSE06": -314}, "η": {"r²SCAN": 0.98, "LAK": 0.97, "HSE06": 0.98}}, {"nucleus": "¹¹⁵In of atom 13", "is": "a metal with a share of the trapped electrons", "neighbours": "O at 2.08, 2.23, 2.24 and 2.28 Å; nearest metal In at 2.78 Å", "from_the_defect_Å": 2.01, "in_the_perfect_film": "O at 2.05, 2.06, 2.16, 2.17 and 2.26 Å; nearest metal Zn at 2.97 Å", "moved_from_there_Å": 0.38, "s_electrons_gained_in_r²SCAN": 0.12, "in_the_perfect_film_in_r²SCAN": {"C_Q_MHz": 186, "η": 0.81}, "C_Q_MHz": {"r²SCAN": 222, "LAK": 231, "HSE06": 236}, "η": {"r²SCAN": 0.7, "LAK": 0.79, "HSE06": 0.74}}], "other_atoms_within_4_Å": {"columns": "the atom (and its neighbours), its distance from the defect in Å, C_Q in MHz in the perfect film in r²SCAN, the same here in r²SCAN, LAK and HSE06, and η here in r²SCAN", "rows": ["Zn 58 (4 O and 1 H, was 4 O) 1.88 26.5 -22.3 -22.8 -23.2 0.63", "O 164 (In3Zn, was In2Zn) 2.52 1.87 -2.11 -2.00 -2.26 0.37", "O 153 (In2Zn2) 2.63 0.74 -1.55 -1.44 -1.64 0.81", "O 131 (InGaZn2) 2.73 -2.48 2.86 2.62 3.06 0.54", "O 103 (In3) 2.82 6.00 5.36 4.94 5.66 0.58", "O 156 (In3) 2.93 4.21 4.53 4.08 4.89 0.15", "O 154 (In3Zn) 2.94 -2.83 -2.17 -2.03 -2.27 0.77", "Zn 54 (4 O) 3.05 20.9 23.5 24.0 24.2 0.78", "O 89 (InZn4, was InZn3) 3.06 2.60 1.80 1.75 1.83 0.22", "O 92 (In3Zn) 3.15 2.43 2.52 2.33 2.70 0.40", "In 20 (5 O, was 4 O) 3.26 -260 -167 -165 -177 0.13", "Zn 65 (5 O, was 4 O) 3.60 13.2 20.7 21.3 21.2 0.64", "O 81 (In2GaZn, was In3Ga) 3.70 -2.16 2.32 2.12 2.54 0.27", "O 150 (In4) 3.79 1.74 2.29 2.27 2.47 0.96", "O 111 (InGaZn2, was In3Ga) 3.79 3.22 2.67 2.47 2.78 0.65", "O 165 (In3) 3.81 3.64 3.63 3.41 3.76 0.56", "O 100 (In4) 3.92 2.61 3.60 3.29 3.82 0.68", "In 22 (6 O) 3.92 -254 -259 -258 -273 0.67", "In 0 (5 O) 3.99 -191 199 199 212 0.66"]}, "run_times": ["r²SCAN ground state, with core levels and field gradients, in VASP, 2 runs (171 atoms): 623 to 829 s each on 16 vCPUs (AMD EPYC, Intel Xeon).", "LAK ground state, with core levels and field gradients, in VASP (171 atoms): 1,112 s on 16 vCPUs (AMD EPYC).", "HSE06 ground state, with core levels and field gradients, in VASP (171 atoms): 2,751 s on 16 vCPUs (AMD EPYC)."]}